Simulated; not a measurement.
{"formula": "Ba4In6O13", "space_group": "Iba2", "property": "vacancy", "of": {"defect": "O vacancy", "site": ["O", "8c", 0.1322, 0.1319, 0.4981], "charge": 0}, "method": {"name": "r²SCAN supercell, relaxed in a fixed cell", "program": "dft", "known_error": "In 25 pure metals the vacancy's energy was 0.3 eV from the measured one on average and up to 1.1 eV off, and O's in twelve oxides 0.8 eV and up to 1.9; no alloy or metallic compound was checked, and of magnetic compounds only two oxides, whose O vacancies were 0.3 and 0.9 eV too high."}, "notes": ["It is in a supercell of 92 atoms that repeats every 11.6 Å.", "In the compound the chemical potential of O is at most its element's, and wherever it is lower, the vacancy costs less by as much.", "Only the neutral defect was calculated, though in a crystal with a gap a charged one may cost less.", "An element's sites are numbered in the order in which the structure lists them.", "The remaining notes are on the crystal's structure and ground state.", "The gap of an oxide of Zn, Cd, In or tetravalent Sn in r²SCAN is often half the real one."], "structure": {"cell": {"a": 11.88, "b": 21.009, "c": 5.822}, "sites": [["Ba", "8c", 0.1234, 0.3362, 0], ["Ba", "8c", 0.1313, 0.1559, 0.007], ["In", "8c", 0.1061, 0.4523, 0.5023], ["In", "8c", 0.124, 0.2471, 0.5014], ["In", "8c", 0.1284, 0.0368, 0.5635], ["O", "4a", 0, 0, 0.2895], ["O", "8c", 0.0035, 0.2404, 0.7581], ["O", "8c", 0.0774, 0.4545, 0.8696], ["O", "8c", 0.117, 0.3547, 0.4813], ["O", "8c", 0.1322, 0.1319, 0.4981], ["O", "8c", 0.2195, 0.0351, 0.8968], ["O", "8c", 0.2492, 0.2472, 0.2497]], "relaxed_in": "r²SCAN", "starting_structure": "a calculated one from the Materials Project"}, "values": {"formation_energy_with_its_atom_put_in_its_element_eV": 3.16, "the_same_with_no_atom_moved_eV": 3.86, "element_as": "O₂ molecules", "change_of_net_moment_muB": 0.0}, "ground_state": {"method": "r²SCAN", "program": "dft", "energy_above_hull_meV_per_atom": 32, "magnetic_order": "none"}, "notes_on_the_results": {"notes": ["Of the sites that DFT relaxed, the cheapest is O5.", "Relaxing moves the nearest atoms: 2 In by between 0.17 Å inwards and 0.18 Å outwards. The only distance that shortens by 0.4 Å or more, to under 3.6 Å, is Ba–O, from 3.98 to 3.37 Å.", "The crystal's gap in r²SCAN is 0.88 eV, and the vacancy leaves no level deep in it, and no free electrons or holes. Its filled levels lie in the valence band or near it, so any electrons that it frees lie that low, which doesn't rule out a deep donor.", "A learned potential (PET-OMat) gave DFT its first guesses, and found no other low minimum by pushing the atoms around this vacancy. From the undistorted crystal, DFT reached the same energy. Also relaxed: O4, 0.43 eV higher (its largest move is O's 0.35 Å and its highest filled level lies about 0.3 eV above the valence band); O3 from its first guess, 0.59 eV higher (its largest move is In's 0.28 Å and its highest filled level lies about 0.3 eV above the valence band); O6, 0.67 eV higher (its largest move is In's 0.27 Å); O3 from a pushed guess, 0.71 eV higher; O2, 0.73 eV higher; O7, 0.74 eV higher; O1, 0.80 eV higher."]}, "run_times": {"this_property": ["The learned potential PET-OMat, relaxations of a supercell with a vacancy (91 atoms, 7 defect positions): 2.7 min on 16 vCPUs (AMD EPYC).", "r²SCAN relaxation in a fixed cell, 12 runs (9 k-points): from 77 s (91 atoms, 6 steps) to 2.3 min (91 atoms, 13 steps) on 16 vCPUs (AMD EPYC), summing to 21 min.", "r²SCAN single point, 31 runs: from 29 s (46 atoms, 64 k-points) to 2.3 min (91 atoms, 32 k-points) on 16 vCPUs (AMD EPYC), summing to 39 min.", "r²SCAN single point (46 atoms, 18 k-points): 55 s on 4 vCPUs (AMD EPYC).", "Together these used 17 vCPU-hours.", "Its runs, timed or not, include those on the perfect crystal, but not any shared ones behind its element's energy."]}}